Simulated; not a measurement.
{"property": "binding of a point defect to a dislocation", "host": "GaAs", "host_structure": "zinc-blende", "dislocation": "Lomer edge dislocation", "burgers_vector": "1/2⟨110⟩, 4.01 Å long", "line": "⟨110⟩", "glide_plane": "{001}", "core": "Ga core", "form": "5/7 ring (rings as seen along the line)", "defect": "N in place of As", "series": ["Substitutes for As, and its vacancy, at the Lomer edge dislocation (Ga core) in GaAs, by defect", "N in place of As at the dislocations of GaAs, by dislocation"], "definition": "The defect's energy in the perfect crystal less that at its best place found at the core, each over the same cell without it, so that a positive value means attraction. The defect is defined by the atoms added and removed, and may take any shape. The main value has the Fermi level 47% of the way up each method's own gap, which is about as near to the middle as the clean cores stay neutral in HSE06, and on each side the charge that HSE06 makes stable there, among those found. The cores' own bands keep their filling.", "cell": "A periodic cell of 560 atoms, 16.0 Å long along the line, has two straight dislocations of opposite sign. Each lies 20 Å from the nearest other, and the cell was strained to cancel its mean stress, except along the line. The two cores are chemically unlike, and can carry opposite charges, which shifts each one's electrostatic potential. One dislocation takes the defect.", "method": "Plane-wave PAW DFT in our DFT code, at 0 K, with no vibrations or spin–orbit coupling. Every run has a cutoff of 330 eV (the middle of its fade, and below the program's default for many elements), with our DFT code's larger frozen core for As, and Gaussian smearing of 0.01 eV. r²SCAN relaxed the structures, at its own lattice. The values in HSE06 and a dielectric-dependent r²SCAN hybrid (8.6% exact exchange, which is 1/ε∞ in r²SCAN) are single points on those. Each supercell's energy follows our DFT code's search for lower electronic states, magnetic ones included. The reference is a perfect supercell of 576 atoms with the same length along the line. Forces are under 0.02 eV/Å, at the k-point (¼, ¼, ¼). Charged cells have Kumagai and Oba's correction, with r²SCAN's static permittivity (a mean of 13.7), and the two cells are aligned by the potential at the atoms farthest from the cores. A charge counts only where our own test finds its carriers bound to the defect, and not spread through the cell or along a core. A carrier that only a hybrid's own relaxation would trap is missed.", "search": "At the core the learned potential PET-MAD made 55 relaxations, from unlike sites and from random leaps. At each charge of the main search another learned potential relaxed 35 starts. DFT relaxed 20 structures: the lowest of those and some sites picked for their strain or bonding, and at other charges its own lowest and some with a bond opened. The perfect crystal was searched likewise, with 4 in DFT.", "known_errors": "This kind of calculation missed its small check against measurements. In Si, r²SCAN binds neutral O 44% and neutral B 90% more strongly than measured, and neutral Au 53% more weakly, though measurements average over sites. A weaker check of sites, mostly against images of nitride alloys, passed with 9 of 10: in eight cases in GaN, AlN and diamond (four from one experiment) r²SCAN puts the solute on the observed side of the core, as its size alone would, and in GaN it picks the dislocation that gathers more Al, but not the one that gathers more Mg. Binding energies in other hosts, and the charge levels, are unchecked. In 15 repeats, a cell with 1.8 times the atoms changed r²SCAN's binding by 0.025 eV (3%) on average, and by up to 0.08 eV (20%) for a charged dopant in GaAs. In 5, a longer line changed it by 0.016 eV (1%) on average. In 29 random cases, two searches from different seeds, one twice as wide and neither with exchanges of atoms, gave main values within 0.05 eV in 25. For a vacancy and an interstitial in SiC they differed by 0.6 and 0.7 eV (19 and 66%). In 6 cases the energy at some charge differed by over 0.1 eV, so the other charges and the levels are less sure. On 67 bindings in 14 semiconductors, r²SCAN in VASP differed by 0.024 eV (2%) on average, and at most by 0.18 eV (43%), for Cu in InP. That leaves out five in which VASP ended in another spin state, and those in which it gave no value. In 58 tests of r²SCAN, PBEsol and RPBE on small cells, these settings gave forces within 0.5% of those at 600 eV with the default cores.", "doubts": ["Some of these results are doubtful; see the notes after them."], "charge": {"at_the_core": 0, "in_the_perfect_crystal": 0}, "binding_energy_eV": {"r²SCAN": 1.12, "HSE06": 1.16, "dielectric-dependent r²SCAN hybrid": 1.17}, "by_charge": {"+2": {"r²SCAN at the core": "4 Ga at 2.00–2.01 Å, 0.0 μB, but not stable while the clean core is neutral, so the core itself may hold these carriers", "r²SCAN in the perfect crystal": "leaves holes in a band"}, "+1": {"r²SCAN at the core": "leaves holes in a band", "r²SCAN in the perfect crystal": "not calculated"}, "0": {"r²SCAN at the core": "4 Ga at 1.99–2.04 Å, 0.0 μB", "r²SCAN in the perfect crystal": "4 Ga at 2.07 Å, 0.0 μB", "binding_eV": {"r²SCAN": 1.12, "HSE06": 1.16}}, "−1": {"r²SCAN at the core": "not calculated", "r²SCAN in the perfect crystal": "4 Ga at 2.06 Å, 1.0 μB, and metastable, as freeing carriers to a band gains 0.38 eV"}, "−2": {"r²SCAN at the core": "leaves electrons in a band", "r²SCAN in the perfect crystal": "4 Ga at 2.05 Å, 0.0 μB, and metastable, as freeing carriers to a band gains 0.89 eV"}}, "charge_levels": {"about": "Transitions between the charges that count, in eV above the perfect crystal's valence edge, so with no shallow, hydrogen-like ones. HSE06 has only the charges that r²SCAN makes stable, or nearly so, in or near its gap, at the core or in the crystal. The core's are given only within the window in which the clean core stays neutral, as judged by the clean array's bands and by opening a bond to trap two carriers.", "r²SCAN": {"crystal's_gap": 0.96, "in_the_perfect_crystal": "none found", "window": [0.24, 0.37], "at_the_core": "none found", "binding_eV_with_the_Fermi_level_at_the_window's_ends": [1.12, 1.12]}, "HSE06": {"crystal's_gap": 1.36, "in_the_perfect_crystal": "none found", "window": [0.28, 0.69], "at_the_core": "none found", "binding_eV_with_the_Fermi_level_at_the_window's_ends": [1.21, 1.16]}}, "by_place": {"about": "r²SCAN's binding at each unlike place that it relaxed, with the charge 0 there and in the perfect crystal. It leaves out 1 where the defect didn't hold that charge or the other dislocation changed, which may be lower. ", "columns": ["x from the core's middle (Å)", "y", "the clean site's volume (% over the crystal's)", "nearest atoms", "binding (eV)"], "rows": [[0.0, -5.8, -7.2, "4 Ga at 1.99–2.04 Å", 1.12], [-1.7, -3.0, -6.0, "4 Ga at 1.95–2.07 Å", 1.11], [-5.5, -2.7, -0.9, "4 Ga at 2.00–2.08 Å", 0.2], [9.8, -8.3, -0.1, "4 Ga at 2.04–2.08 Å", 0.04, "between the dislocations"], [-2.9, 0.0, 2.6, "4 Ga at 2.04–2.17 Å", -0.28], [-0.7, 3.1, 23.7, "3 Ga at 1.94–1.98 Å", -0.97]]}, "structures_in_r²SCAN": {"about": "Of the main states. Atoms are given in Å from the guest, with z along the line, and at the core y normal to {001}. The crystal's nearest neighbours are 2.45 Å apart. A Löwdin charge depends on its basis, and suits only a comparison of the two places.", "clean_core": {"period_ang": 4.01, "in_8.02_ang_of_line": {"rings_of_3_4_5_or_7_atoms": {"5": 4, "7": 4}, "atoms_without_their_four_usual_neighbours": {"Ga bonded to 3 As and 1 Ga": 4}}, "shortest_and_longest_bonds_ang": {"Ga–As": [2.37, 2.71], "Ga–Ga": [2.43, 2.44]}, "least_and_greatest_bond_angle_deg": [98, 133]}, "at_the_core": {"ang_from_the_core's_middle": 5.8, "side": "the extra half-plane's (compressed)", "clean_site's_Voronoi_volume_percent_over_the_crystal's": -7.2, "clean_site's_neighbours": {"Ga": 4}, "nearest_atoms": "4 Ga at 1.99–2.04 Å", "ang_off_its_site": 0.01, "host_atoms_that_moved_over_0.3_bonds": 0, "Lowdin_charge_e": -0.73, "moment_added_to_the_cell_muB": 0.0, "atoms": ["N 0.00 0.00 0.00", "Ga -1.67 -1.08 0.00", "Ga 1.67 -1.08 0.00", "Ga 0.00 1.15 -1.68", "Ga 0.00 1.15 1.68", "As 1.95 -2.55 1.95", "As -1.94 -2.55 1.95", "As -1.94 -2.55 -1.95", "As 1.95 -2.55 -1.95", "As -3.78 0.13 0.00", "As 3.78 0.13 0.00", "As 1.78 2.75 -1.93", "As -1.78 2.75 -1.93", "As -1.78 2.75 1.93", "As 1.78 2.75 1.93", "As 0.00 0.04 3.89", "As 0.00 0.04 -3.89", "Ga -1.22 4.15 0.00", "Ga 1.22 4.15 0.00"]}, "in_the_perfect_crystal": {"nearest_atoms": "4 Ga at 2.07 Å", "ang_off_its_site": 0.0, "host_atoms_that_moved_over_0.3_bonds": 0, "Lowdin_charge_e": -0.71, "moment_added_to_the_cell_muB": 0.0, "relaxation_volume_from_the_cell's_pressure_ang3": -29.3, "atoms": ["N 0.00 0.00 0.00", "Ga 0.00 -2.07 0.00", "Ga 1.95 0.69 0.00", "Ga -0.97 0.69 1.69", "Ga -0.97 0.69 -1.69", "As 3.37 0.00 -1.95", "As 3.37 0.00 1.95", "As 1.12 -3.17 -1.95", "As 1.12 -3.17 1.95", "As -1.12 3.18 -1.95", "As -1.12 3.18 1.95", "As 2.24 3.18 0.00", "As -3.37 0.00 1.95", "As -3.37 0.00 -1.95", "As -2.25 -3.18 0.00", "As 0.00 0.00 3.91", "As 0.00 0.00 -3.91"]}}, "notes_on_the_results": {"doubts": ["In r²SCAN the clean cell would itself take up charge at that Fermi level, so the neutral line isn't the true reference there.", "So whatever happens over about 5 Å from a core may owe more to the cell than to a lone dislocation."]}, "run_times": ["r²SCAN relaxation of the host alone in the dipole's cell, with a search for lower electronic states, in our DFT code (560 atoms): 49 s on one H200.", "a search of a defect's sites and shapes, with the learned potential PET-MAD, 2 runs (560 to 576 atoms): 268 to 269 s each on 16 vCPUs (AMD EPYC).", "r²SCAN relaxation of the defect in the dipole's cell, with a search for lower electronic states, in our DFT code, 20 runs (560 atoms): 47 to 120 s each on one H100.", "relaxations with a learned potential, and not DFT, 8 runs (560 to 576 atoms): 3 to 6 s each on one shared H100.", "HSE06 single point of the defect in the dipole's cell, with a search for lower electronic states, in our DFT code, 2 runs (560 atoms): 96 to 99 s each on one H100.", "HSE06 single point of the host alone in the dipole's cell, with a search for lower electronic states, in our DFT code (560 atoms): 83 s on one H200.", "r²SCAN relaxation of carriers that the clean core traps, in the dipole's cell, with a search for lower electronic states, in our DFT code, 2 runs (560 atoms): 45 to 52 s each on one H200.", "HSE06 single point of carriers that the clean core traps, in the dipole's cell, with a search for lower electronic states, in our DFT code (560 atoms): 82 s on one H200.", "dielectric-dependent r²SCAN hybrid single point of the defect in the dipole's cell, with a search for lower electronic states, in our DFT code (560 atoms): 122 s on one H100.", "dielectric-dependent r²SCAN hybrid single point of the host alone in the dipole's cell, with a search for lower electronic states, in our DFT code (560 atoms): 116 s on one H200.", "r²SCAN relaxation of the host alone in the perfect supercell, with a search for lower electronic states, in our DFT code (576 atoms): 41 s on one H100.", "r²SCAN relaxation of the defect in the perfect supercell, with a search for lower electronic states, in our DFT code, 4 runs (576 atoms): 47 to 74 s each on one H100.", "HSE06 single point of the defect in the perfect supercell, with a search for lower electronic states, in our DFT code, 2 runs (576 atoms): 106 to 119 s each on one H100.", "HSE06 single point of the host alone in the perfect supercell, with a search for lower electronic states, in our DFT code (576 atoms): 87 s on one H200.", "dielectric-dependent r²SCAN hybrid single point of the defect in the perfect supercell, with a search for lower electronic states, in our DFT code (576 atoms): 128 s on one H100.", "dielectric-dependent r²SCAN hybrid single point of the host alone in the perfect supercell, with a search for lower electronic states, in our DFT code (576 atoms): 114 s on one H200."]}